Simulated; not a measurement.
{"formula": "Sc2GaB2", "space_group": "Cmmm", "property": "orbital make-up of the electronic states", "method": {"name": "r²SCAN, with Löwdin's projections of the states", "program": "our DFT code", "known_error": "In our tests on 61 crystals, our DFT code and VASP agreed within 0.05 eV on a centre and 1 point on a share nine times in ten, but another choice of orbitals often changes a share by 10 to 60% of itself, and typically moves a centre by 0.1 eV, or by 0.3 for an early metal's d and 0.7 for a metal's p."}, "notes": ["Our DFT code projects the states on free atoms' orbitals, made orthogonal by Löwdin's method, and our own script averages over energy, so counts and shares are approximate.", "A shell's centre is the mean energy of the middle 80% of its filled states, over all its element's atoms, and its marks are the means around their 10% and 90% points. Its count includes its share of the bonds, so a formally empty shell has one too.", "Energies are from the Fermi level, and states are counted down to −17 eV. A shell may have gaps between its marks, so its centre is a mean and needn't be a level. Weight in a distant band can pull a mark far out, and the centre too.", "Densities of states are of both spins, and are converged to about 5%, except beside narrow peaks and in dips. Those at the Fermi level are averaged over about 0.1 eV, so beside a steep edge they take in its tail.", "The rest of the states lies in shells that aren't named, such as most elements' outer s, or in no orbital, as between the atoms. Most metals' empty p shells aren't projected on, so their neighbours' counts and shares take in part of that weight.", "The d shell of Sc is wide enough to take in part of the neighbours' states, so its weight in the filled states and at the Fermi level can be too high."], "values": {"filled_shells": {"Sc 3d": {"electrons_per_atom": 1.9, "centre_eV": -2.22, "lower_mark_eV": -6.9, "upper_mark_eV": -0.4}, "Ga 4s": {"electrons_per_atom": 1.1, "centre_eV": -6.79, "lower_mark_eV": -8.8, "upper_mark_eV": -3.7}, "Ga 4p": {"electrons_per_atom": 2.3, "centre_eV": -2.65, "lower_mark_eV": -6.9, "upper_mark_eV": -0.8}, "B 2p": {"electrons_per_atom": 2.6, "centre_eV": -3.6, "lower_mark_eV": -7.9, "upper_mark_eV": -1.1}}, "states_at_the_fermi_level_per_eV_per_atom": 0.28, "mean_states_per_eV_per_atom_in_ranges_from_the_fermi_level": {"−1.5 to 0 eV": 0.42, "−0.3 to 0 eV": 0.31, "0 to 0.3 eV": 0.28, "0 to 1.5 eV": 0.3}, "shares_at_the_fermi_level_percent": {"Sc 3d": 65, "B 2p": 18, "Ga 4p": 12, "Ga 4s": 1, "the rest": 4}, "states_at_the_fermi_level_per_eV_per_atom_of_its_element": {"Sc 3d": 0.45, "Ga 4s": 0.008, "Ga 4p": 0.17, "B 2p": 0.13}}, "structure": {"cell": {"a": 3.161, "b": 11.664, "c": 3.604}, "sites": [["Sc", "4i", 0, 0.1379, 0], ["Ga", "2c", 0.5, 0, 0.5], ["B", "4j", 0, 0.2834, 0.5]], "relaxed_in": "r²SCAN", "starting_structure": "a calculated one from the Open Quantum Materials Database"}, "ground_state": {"method": "r²SCAN", "program": "our DFT code", "energy_above_hull_meV_per_atom": 85, "magnetic_order": "none"}, "notes_on_the_results": {"notes": ["Within 1.5 eV of the Fermi level the density of states, per eV and atom and averaged over about 0.1 eV, is highest (0.49) at −0.75 eV. Within 1.5 eV of the Fermi level it is lowest (0.26) at +1.00 eV."]}, "run_times": {"this_property": ["Our DFT code, r²SCAN single point with density of states (5 atoms, 1,440 k-points, 7,938-point k-mesh for the density of states): 13 s on 16 vCPUs (AMD EPYC)."]}}